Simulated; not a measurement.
{"formula": "RbSrUBr6", "space_group": "P-31c", "property": "Bader charges", "method": {"name": "r²SCAN+U (U = 1 eV on uranium), with Bader's analysis of the density", "program": "our DFT code", "known_error": "In our tests on over 100 crystals, our DFT code's and VASP's mean charges of an element differed by 0.01 e in the median, and by about 0.3 e at most, in perchlorates, where our DFT code's match a calculation with all the electrons."}, "notes": ["A Bader charge is not an oxidation state: in a salt it's usually smaller, and in an alloy it also counts how the atoms share the space.", "Our own script averages the atoms' charges, and gives any maximum of the density on a bond between two like atoms of a non-metal or metalloid to those atoms.", "The values leave out spin–orbit coupling.", "The remaining notes are on the crystal's structure and ground state.", "The ground state's moments on uranium are the spins alone, without the orbital moments that spin–orbit coupling brings. The real moments on uranium, and their order, may be quite different, or they may vanish.", "In our tests on UO₂, CeO₂ and CeF₃, the gap in r²SCAN+U was about 1 to 3 eV too narrow (against the measured gaps in Chen and Kaltsoyannis, J. Phys. Chem. C 126, 11426, 2022; Lukens et al., Chemical Science, 2023; and Itoh et al., Journal of Luminescence, 2009).", "With spin–orbit coupling a gap in r²SCAN+U is usually too narrow, so it needn't be nearer the real one than the gap without.", "r²SCAN+U can choose the wrong magnetic order, or give one to a crystal that really has none."], "caution": "The crystal's structure or ground state is in some doubt; see the notes after the results.", "values": {"mean_charges_e": {"Rb": 0.88, "Sr": 1.6, "U": 2.03, "Br": -0.75}, "mean_basin_volumes_Å3": {"Rb": 30.9, "Sr": 19.8, "U": 23.0, "Br": 46.3}}, "structure": {"cell": {"a": 7.825, "c": 14.379}, "sites": [["Rb", "2b", 0, 0, 0], ["Sr", "2c", "1/3", "2/3", 0.25], ["U", "2d", "2/3", "1/3", 0.25], ["Br", "12i", 0.0117, 0.3749, 0.6336]], "relaxed_in": "r²SCAN+U (U = 1 eV on uranium)", "starting_structure": "a calculated one from the Alexandria database"}, "ground_state": {"method": "r²SCAN+U", "program": "our DFT code", "energy_above_hull_meV_per_atom": 29, "magnetic_order": "ferromagnetic", "kind_of_order_is_decided_in_this_method": false}, "notes_on_the_results": {"notes": ["The basins leave out 8% of the cell, where the density is under 0.001 electrons per bohr³.", "The remaining notes are on the crystal's structure and ground state.", "The magnetic order is undecided, since the lowest states are too close to rank with confidence. The spins lie 7.8 Å or more apart and hardly couple, so they would be paramagnetic at all but the lowest temperatures."]}, "run_times": {"this_property": ["Our DFT code, r²SCAN+U single point with Bader charges (18 atoms, 75 k-points, spin-polarised): 54 s on 16 vCPUs (Intel Xeon)."]}}